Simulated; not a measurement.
{"formula": "Cu2MgSnS4", "space_group": "I-42m", "property": "point defect", "of": {"defect": "Cu on Mg's site"}, "method": {"name": "r²SCAN supercell at one k-point, searched from several starting structures in PBEsol, corrected for its size, and set against HSE06's band edges", "program": "VASP 6.6.1, with our DFT code for the band edges and the permittivity, and pydefect 0.10.1 for the correction"}, "notes": ["Charges from +1 to −3 were calculated, in a supercell of 48 atoms whose images lie 10.3 Å apart. There, at one mean-value k-point, away from Γ, VASP relaxed 16 defect structures with PBEsol, and then, with r²SCAN, the best at each charge that the defect held. A relaxation stops, often at its first step in the second functional, once it is predicted to gain under 4 meV more in the first or 8 meV in the second, and that gain is counted. One that runs out of steps may have up to 50 meV left. The size correction (after Kumagai and Oba) uses a static permittivity of 9.9 to 10.2 by axis.", "Where Cu has a partly filled d or f shell, its levels are less sure, since r²SCAN misplaces such a shell.", "Each charge's spin was chosen at a k-point that splits degenerate levels, and in PBEsol unless another came close there, so a higher one may be the true one. Only the nearest neighbours are listed, so longer bonds may be left out.", "The remaining notes are on the crystal's structure and ground state.", "r²SCAN puts Cu's and Ag's filled d levels too high, so such a compound's gap is typically 0.6 to 1.1 eV too narrow, and can close."], "values": {"host_band_gap_eV": 1.48, "stable_charges": null, "transition_levels": [{"charges": "+1/-1", "above_valence_band_eV": null, "below_conduction_band_eV": null}], "formation_energy_with_fermi_level_at_valence_band_top_eV": {"+1": null, "-1": 0.94}, "formation_energy_with_fermi_level_in_mid_gap_eV": 0.2, "growth_for_these_energies": {"favours_the_defect": "most", "chemical_potentials_from_elements_at_0_K_eV": {"Cu": 0.0, "Mg": -2.52}, "in_equilibrium_with": ["the phases into which the crystal would decompose, in its place", "solid MgS from the Materials Project", "solid SnS from the Materials Project", "solid Cu₃SnS₄ from Alexandria"]}, "unpaired_electrons": {"+1": 2, "-1": 0}}, "structure": {"cell": {"a": 5.523, "c": 10.813}, "sites": [["Cu", "4d", 0, 0.5, 0.25], ["Mg", "2a", 0, 0, 0], ["Sn", "2b", 0, 0, 0.5], ["S", "8i", 0.2484, 0.2484, 0.3641]], "relaxed_in": "r²SCAN", "starting_structure": "a calculated one, made by putting other elements into a structure from the Materials Project or the Crystallography Open Database and relaxing it with the learned potential PET-OMat"}, "ground_state": {"method": "r²SCAN", "program": "our DFT code", "energy_above_hull_meV_per_atom": 19, "magnetic_order": "none"}, "notes_on_the_results": {"notes": ["Aligned by the mean electrostatic potential, HSE06's valence-band top lies 0.73 eV below r²SCAN's, and its conduction-band bottom 0.11 eV above r²SCAN's, whose gap is 0.64 eV with the supercell's settings. These values leave out spin–orbit coupling, which narrows the ground state's gap by 0.03 eV. Unless it is said below, a deep level stays put while those edges move, so its depth changes by that edge's shift.", "At a charge of +1 the hole has a wide orbital made of the band's own states, so that hole's energy is counted from the valence-band top, and moves with it from r²SCAN to HSE06.", "At a charge of −1, it has 4 S at 2.32 Å, where Mg had 4 S at 2.45 Å. At a charge of +1, with two unpaired electrons, it has 4 S at 2.30 to 2.33 Å, where Mg had 4 S at 2.45 Å.", "These energies put the crystal 19 meV per atom above its competing phases of other formulas, which is within the functional's error, so it is taken as level with them, which narrows the chemical potentials' range or fixes them.", "The following capture's numbers are only for information, and aren't settled, since the energy of one of its two charges isn't. At a charge of +1 the defect can capture an electron from the conduction-band bottom, which frees 0.99 eV. The atoms then move, by 0.9 amu^½ Å in mass-weighted distance, and give 0.06 eV to phonons, so the emission peaks at 0.93 eV. Of that relaxation, 0.04 eV is the correction for the cell's size, mostly for the ions' polarisation beyond it. The motion and its forces are only those within the cell. They relax too little within the cell for the phonons' energy to be told from noise, but by a classical estimate the band is 0.13 eV wide at half its height at 300 K. As it came, that energy is 26 meV, for a Huang–Rhys factor of 2.3, which is only for information. The two states' parabolas cross 3.6 eV up, which is the classical barrier to capture without light. Any error in HSE06's gap passes into these energies. This capture is at the level (+1/0), 0.49 eV above the valence-band top and 0.99 eV below the conduction-band bottom. That isn't among the levels above, since the state at a charge of 0 seems to miss being stable by 0.14 eV (which isn't settled) where it comes nearest. In that state, with one unpaired electron, it has 4 S at 2.32 Å, where Mg had 4 S at 2.45 Å.", "This method gives each carrier all of its band edge's move from r²SCAN to HSE06, or none of it, though a carrier may really take a part. Carriers that several atoms near the defect share are given none, which may leave the calculated state too low at a charge of +1. Carriers in a wide orbital are given all of it, which raises the calculated state by 0.7 eV at a charge of +1, 0.7 eV at 0 and 0.2 eV at −3, and may be too much. So the energy at a charge of +1, 0 or −3 turns on that, and isn't settled. That leaves the list of stable charges and the level (+1/−1) unsettled.", "These numbers aren't settled, and are only for information. The charges that came out stable are +1 and −1. Counted from the valence-band top, the runs put the level (+1/−1) at 0.35 eV.", "With the Fermi level near enough to the conduction-band bottom its energy may be below zero, and if so it would form until it had pushed the Fermi level back.", "At one or more charges, the potentials at the distant atoms, on which the correction for the supercell's size is aligned, disagree among themselves. So that correction is unusually uncertain there, and the values that it's likeliest to spoil aren't given."], "on_the_method": {"known_error": "This sort of defect wasn't checked systematically, but donors' levels deeper than 0.1 eV were 0.4 eV from measured ones on average, and anion vacancies' 0.6 eV; formation energies were 0.5 eV off for Schottky and Frenkel pairs, nearly all in halides, and a like calculation of neutral oxygen vacancies was 0.8 eV off."}}, "run_times": {"this_property": ["Our DFT code, HSE06 single point with band energies (8 atoms, 5×5×5 k-mesh, bands at 1 k-point): 47 s on 16 vCPUs (AMD EPYC).", "Our DFT code, r²SCAN single point with band energies (8 atoms, 147 k-points, bands at 4 k-points): 9 s on 4 vCPUs (AMD EPYC).", "Our DFT code, r²SCAN DFPT Γ-point phonons, permittivity and Born charges with their ground state (8 atoms, 245 k-points, 980-point k-mesh for the density and further k-points of its own for the field's response): 80 s on 16 vCPUs (AMD EPYC).", "pydefect, finite-size charge corrections, 19 runs: 1 to 4 s each on 4 vCPUs (Intel Xeon), summing to 39 s.", "Its runs, timed or not, include those on the perfect crystal, and any on an element, but not those behind its hull of competing phases."]}}